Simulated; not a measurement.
{"formula": "CdIrF6", "space_group": "R-3", "property": "relaxed structure and formation energy", "method": {"name": "r²SCAN", "program": "Our DFT code, and our DFT code for spin–orbit coupling, in r²SCAN's locally collinear form", "known_error": "On oxides and halides in our tests, it missed measured formation enthalpies by 0.07 eV per atom and volumes by 1% on average. Its competing phases and elements may have used any of our builds. Put on one zero, their energies agreed within 0.13 meV per atom in nine of ten, but about one magnetic run in fifty ended in another state."}, "notes": ["A learned potential took the relaxation's first steps, and DFT finished it. No distortion of lower symmetry was looked for, except any that an order of spins or orbitals brings, so the crystal may be unstable against one.", "The values with spin–orbit coupling rest on a further run, with no atom moved and the spins started along c. All the others leave it out. In our tests on six compounds, our DFT code and VASP differed by 0.01 eV per atom on average in the coupling's effect on the formation energy.", "The hull is built from a list of measured and predicted phases of these elements, in the same method. Most of those were relaxed by a learned potential and then loosely by DFT, which in a few left the potential's cell as it was.", "In our tests the cohesive energies of 22 transition metals missed by 0.4 eV per atom on average, and a compound carries its elements' errors in proportion.", "The formation energy is relative to hcp Cd, fcc Ir and F₂ molecules.", "Our list of phases has no other structure of this formula, so none was compared.", "The magnetic orders were compared without spin–orbit coupling, which is strong on Ir, and can change which is lowest.", "r²SCAN can choose the wrong magnetic order, or give one to a crystal that really has none."], "caution": "Some of these results are doubtful; see the notes after them.", "structure": {"cell": {"a": 5.143, "c": 14.626}, "sites": [["Cd", "3a", 0, 0, 0], ["Ir", "3b", 0, 0, 0.5], ["F", "18f", -0.0081, 0.3008, 0.5784]], "relaxed_in": "r²SCAN", "before_relaxation": {"source": "a calculated one, made by putting other elements into a structure from the Materials Project or the Crystallography Open Database and relaxing it with the learned potential PET-OMat", "space_group": "R-3", "cell": {"a": 5.352, "c": 14.661}, "sites": [["Cd", "3a", 0, 0, 0], ["Ir", "3b", 0, 0, 0.5], ["F", "18f", 0.0044, 0.301, 0.5781]]}}, "values": {"formation_energy_eV_per_atom": -1.977, "energy_above_hull_meV_per_atom": 0, "cohesive_energy_eV_per_atom": 3.66, "band_gap_eV": 0.47, "gap_is_direct": true, "least_direct_gap_eV": 0.47, "density_g_per_cm3": 6.22, "volume_Å3_per_atom": 13.96, "magnetic_order": "ferromagnetic", "kind_of_order_is_decided_in_this_method": false, "net_moment_μB_per_formula_unit": 1.0, "formation_energy_with_spin_orbit_eV_per_atom": -2.018, "band_gap_with_spin_orbit_eV": 0.68, "dimensions_of_bonding": 3, "is_polar": false, "nearest_neighbours_Å": {"Ir–F": 1.94, "Cd–F": 2.23}, "neighbours": {"Cd": "6 F at 2.23 Å [CdF₆ octahedron]", "Ir": "6 F at 1.94 Å [IrF₆ octahedron]", "F": "1 Ir at 1.94 Å and 1 Cd at 2.23 Å (Ir–F–Cd 134°)"}, "shortest_distances_of_other_pairs_Å": {"Cd–Ir": 3.84}, "lowest_mixture_of_other_formulas": [{"formula": "CdIr2F12", "space_group": "C2/c", "share_of_atoms": 0.469, "formation_energy_eV_per_atom": -1.828, "structure_is_by_analogy": true}, {"formula": "CdF2", "space_group": "Fm-3m", "share_of_atoms": 0.281, "formation_energy_eV_per_atom": -2.495, "structure_is_from": "the Materials Project"}, {"formula": "IrF3", "space_group": "R-3c", "share_of_atoms": 0.25, "formation_energy_eV_per_atom": -1.534, "structure_is_from": "the Materials Project"}], "energy_above_that_mixture_meV_per_atom": -35}, "notes_on_the_results": {"notes": ["Another state ties with parallel spins, which are shown by convention.", "The lowest orders that were compared lie within 1 meV per magnetic atom of each other, so in this method the crystal would order only below about 10 K, if at all, unless other pairs of spins couple more strongly.", "Through its 6 F, Cd shares corners with 6 Ir. Through its 6 F, Ir shares corners with 6 Cd.", "The relaxed crystal is itself among the listed phases, one built by analogy with a form of CdRhF₆.", "The magnetic order is undecided, since the lowest states are too close to rank with confidence.", "The gap depends on the order: in r²SCAN and on the same k-points, another state, with opposed spins and no net moment, has a gap that is 0.09 eV wider.", "The band gap is direct, at Γ. Both edges of the gap belong to the minority spin.", "Without a U, the gap in r²SCAN of a compound with moments on an open d shell can be several times too narrow.", "Spin–orbit coupling takes its largest spin moment from 0.52 to 0.06 μB.", "The two runs' gaps are 0.71 eV with the coupling and 0.50 eV without it, and the gap that is given adds that change to the ground state's own.", "With spin–orbit coupling, Ir's spin density can point many ways within each atom, and r²SCAN has no unique form for that. The run with it takes the locally collinear form, which follows the spin's direction at each point. The gap and Ir's spin can depend strongly on that choice, and on the code. The projected form, which is our DFT code's default and takes only the spin along one axis, tends to give narrower gaps, and the multicollinear form wider ones. None is known to be the most accurate. We haven't tested this form's energies or densities of states against another code."]}, "run_times": {"relaxation_and_ground_state": ["Our DFT code, r²SCAN single point, 7 runs: from 5 s (8 atoms, 196 k-points, light settings) to 15 s (8 atoms, 392 k-points, spin-polarised) on 4 vCPUs, summing to 67 s.", "Our DFT code, r²SCAN single point, 4 runs (spin-polarised): from 7 s (8 atoms, 8×8×8 k-mesh) to 10 s (16 atoms, 100 k-points, light settings) on 16 vCPUs (AMD EPYC), summing to 31 s.", "Our DFT code, r²SCAN relaxation (8 atoms, 196 k-points, spin-polarised, 6 steps): 9 s on 16 vCPUs (AMD EPYC).", "Our DFT code, r²SCAN single point with band energies (8 atoms, 392 k-points, bands at 247 k-points, spin-polarised): 13 s on 16 vCPUs (AMD EPYC).", "Our DFT code, r²SCAN single point with band energies (8 atoms, 392 k-points, bands at 3 k-points, spin-polarised): 15 s on 4 vCPUs (AMD EPYC).", "Our DFT code, r²SCAN single point with band energies (8 atoms, 100 k-points, bands at 13 k-points, spin-polarised): 29 s on 4 vCPUs (Intel Xeon).", "Our DFT code, r²SCAN+SOC single point with band energies (8 atoms, 100 k-points, bands at 13 k-points, with a search for the band edges over many further k-points): 29 s on 4 vCPUs (AMD EPYC).", "Together these used 23 vCPU-minutes."]}}